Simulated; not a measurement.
{"formula": "Cs3FeO4", "space_group": "Imm2", "property": "relaxed structure and formation energy", "method": {"name": "r²SCAN+U (U = 2.5 eV on Fe)", "program": "dft", "known_error": "On oxides and halides with a U in our tests, it missed measured formation enthalpies by 0.03 eV per atom and volumes by 1% on average. Its competing phases and elements may have used any of our builds. Put on one zero, their energies agreed within 0.13 meV per atom in nine of ten, but about one magnetic run in fifty ended in another state."}, "notes": ["A learned potential took the relaxation's first steps, and DFT finished it. No distortion of lower symmetry was looked for, except any that an order of spins or orbitals brings, so the crystal may be unstable against one.", "The hull is built from a list of measured and predicted phases of these elements, in the same method. Most of those were relaxed by a learned potential and then loosely by DFT, which in a few left the potential's cell as it was.", "The energies of the metals with a U, and of O₂, F₂ and Cl₂, each have a shift that is fitted to measured formation enthalpies.", "A label such as Cs1 counts that element's sites, in the structure's order.", "The formation energy is relative to bcc Cs, Fe's fitted energy and O₂'s fitted energy.", "Its gap is called direct or indirect in the zone of the magnetic cell, which is twice as large as the crystal's primitive cell and folds its bands.", "In our tests on oxides, the gap in r²SCAN with a U missed measured ones by 0.5 eV on average, and was about as often too wide as too narrow.", "r²SCAN+U can choose the wrong magnetic order, or give one to a crystal that really has none."], "caution": "Some of these results are doubtful; see the notes after them.", "values": {"formation_energy_eV_per_atom": -1.472, "energy_above_hull_meV_per_atom": 37, "band_gap_eV": 0.96, "gap_is_direct": false, "least_direct_gap_eV": 0.98, "density_g_per_cm3": 4.61, "volume_Å3_per_atom": 23.34, "magnetic_order": "antiferromagnetic", "kind_of_order_is_decided_in_this_method": true, "net_moment_μB_per_formula_unit": 0.0, "dimensions_of_bonding": 3, "is_polar": true, "nearest_neighbours_Å": {"Fe–O": 1.7, "Cs–O": 2.74}, "neighbours": {"Cs1": "4 O (2 at 2.74 and 2 at 3.07 Å) [CsO₄, all to one side, with angles of 79, 81 and 157°]", "Cs2": "7 O at 2.89 to 3.38 Å [1 more O at 3.87 Å]", "Fe": "4 O (2 at 1.70 and 2 at 1.74 Å) [FeO₄ tetrahedron, angles 105 to 126°]", "O1": "1 Fe at 1.70 Å and 5 Cs (1 at 2.74, 2 at 3.09 and 2 at 3.38 Å)", "O2": "1 Fe at 1.74 Å and 4 Cs (1 at 2.89, 1 at 3.07 and 2 at 3.23 Å)"}, "shortest_distances_of_other_pairs_Å": {"Cs–Fe": 3.81, "Cs–Cs": 3.86}, "lowest_mixture_of_other_formulas": [{"formula": "Cs6Fe2O7", "space_group": "P2_1/c", "share_of_atoms": 0.75, "formation_energy_eV_per_atom": -1.554, "structure_is_by_analogy": true}, {"formula": "CsO2", "space_group": "C2/c", "share_of_atoms": 0.15, "formation_energy_eV_per_atom": -1.056, "structure_is_from": "our own calculations"}, {"formula": "CsFeO2", "space_group": "Pbca", "share_of_atoms": 0.1, "formation_energy_eV_per_atom": -1.78, "structure_is_from": "the Materials Project"}], "energy_above_that_mixture_meV_per_atom": 29}, "structure": {"cell": {"a": 6.238, "b": 9.119, "c": 6.564}, "sites": [["Cs", "2a", 0, 0, 0], ["Cs", "4d", 0, 0.242, 0.4826], ["Fe", "2b", 0, 0.5, 0.026], ["O", "4c", 0.2795, 0, 0.6772], ["O", "4d", 0, 0.3299, 0.9056]], "relaxed_in": "r²SCAN+U (U = 2.5 eV on Fe)", "before_relaxation": {"source": "a calculated one from the Open Quantum Materials Database", "space_group": "Imm2", "cell": {"a": 6.221, "b": 8.968, "c": 6.54}, "sites": [["Cs", "2a", 0, 0, 0], ["Cs", "4d", 0, 0.2413, 0.4795], ["Fe", "2b", 0, 0.5, 0.0232], ["O", "4c", 0.2775, 0, 0.6764], ["O", "4d", 0, 0.3272, 0.8981]]}}, "notes_on_the_results": {"notes": ["The crystal lies 37 meV per atom above another structure of this formula, one built by analogy with a form of Cs₃NbO₄, in space group P2_1/c. That structure has a formation energy of −1.509 eV per atom and 22.4 Å³ per atom, and is listed with 32 atoms in its primitive cell. On its own mesh of k-points, that structure's gap is 0.9 eV in r²SCAN+U (a full calculation may find another magnetic order, and a gap that differs by about 1 eV).", "Occupations of the d shells' natural orbitals, out of 1 for each spin, with U = 2.5 eV on Fe: Fe, majority 0.99 × 3, 0.65, 0.63 and minority 0.42, 0.40, 0.36, 0.28, 0.27.", "The electrons with a U may settle in several states, and this is the lowest that a search found in this cell."]}, "run_times": {"relaxation_and_ground_state": ["The learned potential PET-OMat, first guess at the structure, which DFT may not use (8 atoms): 7 s on 4 vCPUs (AMD EPYC).", "r²SCAN+U single point, 20 runs: from 8 s (8 atoms, 4×4×4 k-mesh, light settings) to 37 s (16 atoms, 54 k-points, spin-polarised, light settings) on 4 vCPUs (Intel Xeon), summing to 6.6 min.", "r²SCAN+U single point, 3 runs (16 atoms, spin-polarised): from 11 s (108 k-points) to 22 s (64 k-points, light settings) on 16 vCPUs, summing to 49 s.", "r²SCAN+U search for the lowest filling of the orbitals, 3 runs (spin-polarised, light settings): from 9 s (8 atoms, 16 k-points) to 35 s (16 atoms, 9 k-points) on 4 vCPUs (Intel Xeon), summing to 58 s.", "r²SCAN+U relaxation (8 atoms, 5×5×5 k-mesh, spin-polarised, 5 steps): 13 s on 16 vCPUs (Intel Xeon).", "r²SCAN+U single point with band energies, 2 runs (16 atoms, 108 k-points, spin-polarised): 33 s (bands at 25 k-points) and 56 s (bands at 104 k-points) on 16 vCPUs (Intel Xeon).", "Together these used 71 vCPU-minutes."]}}